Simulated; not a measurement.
{"material": "amorphous Sn₆₅Zn₂₂W₁₃ oxide", "nominal_atomic_percent": {"O": 65.64, "Sn": 22.34, "W": 4.47, "Zn": 7.56}, "how_its_cells_were_made": "The learned potential PET-MAD-S 1.6 cooled 6 melts of about 100 atoms (starting temperature 3400 to 3700 K) at 74 to 80 K/ps, with its pressure corrected to DFT's, to 45% of their starting temperature, and then to 300 K in a few ps. VASP, in r²SCAN+rVV10 without spin, then relaxed each glass's atoms and volume at 0 K. Springs kept the hot anions from pairing. So fast a quench leaves more disorder than a real glass has, and the composition may really crystallise or unmix.", "cell": "Number 2 of 6. One cell's values scatter about the glass's.", "atoms_in_the_cell": {"O": 66, "Sn": 22, "W": 5, "Zn": 7}, "structure": {"method": "A learned potential's quench, last relaxed in r²SCAN+rVV10 by our DFT code.", "cubic_cell_side_angstrom": 10.904, "positions_angstrom": {"O": [[9.35, 9.38, 9.67], [2.97, 8.9, 7.7], [5.96, 1.78, 8.29], [4.85, 7.9, 6.3], [8.23, 0.01, 7.49], [6.9, 9.05, 8.87], [8.07, 2.81, 7.5], [9.49, 4.35, 5.31], [7.92, 9.75, 4.36], [4.37, 6.22, 4.19], [0.56, 8.35, 8.53], [1.65, 7.22, 6.09], [3.23, 4.06, 4.56], [9.08, 7.17, 8.17], [7.21, 1.63, 5.3], [5.33, 9.74, 0.45], [4.93, 3.12, 6.01], [3.07, 2.51, 8.12], [1.98, 6.19, 9.12], [4.62, 7.35, 8.98], [0.02, 1.52, 0.8], [9.12, 6.44, 2.18], [5.44, 2.83, 10.43], [10.85, 0.47, 3.55], [3.32, 1.26, 10.59], [3.0, 1.51, 5.47], [9.41, 7.07, 5.1], [2.55, 10.85, 2.02], [6.32, 5.27, 5.93], [10.07, 1.5, 5.76], [7.46, 7.15, 10.88], [5.75, 10.5, 6.47], [1.18, 3.17, 6.06], [7.44, 8.42, 6.55], [2.16, 8.61, 10.88], [8.34, 3.19, 10.65], [6.54, 4.93, 1.01], [10.87, 5.2, 7.38], [10.86, 9.82, 1.12], [5.7, 1.33, 1.7], [4.45, 7.28, 0.96], [8.43, 1.66, 2.94], [4.02, 5.14, 10.51], [3.34, 4.98, 6.98], [1.1, 10.73, 9.75], [7.34, 0.33, 10.66], [2.48, 8.3, 2.76], [10.7, 8.26, 3.19], [8.07, 9.42, 1.77], [1.53, 9.95, 4.93], [1.11, 5.73, 3.89], [1.39, 0.25, 7.19], [10.04, 9.33, 6.63], [9.87, 5.07, 10.04], [10.0, 3.99, 1.52], [6.62, 5.2, 8.99], [4.42, 10.7, 8.93], [3.53, 3.23, 1.83], [1.7, 5.7, 1.44], [1.24, 2.62, 3.02], [5.0, 9.55, 3.52], [1.61, 3.28, 10.73], [10.73, 2.5, 8.6], [10.83, 7.37, 10.8], [5.98, 3.94, 3.43], [7.01, 7.23, 3.94]], "Sn": [[7.57, 9.2, 10.78], [9.99, 3.18, 6.9], [10.83, 6.43, 8.97], [1.05, 1.06, 5.26], [1.05, 9.76, 2.92], [5.48, 3.29, 1.55], [8.7, 8.15, 3.3], [7.03, 3.32, 9.16], [5.09, 9.09, 7.93], [6.13, 8.77, 4.9], [3.2, 6.85, 7.56], [1.18, 9.16, 6.77], [5.36, 0.73, 10.6], [10.5, 3.11, 10.44], [2.12, 1.83, 1.24], [8.53, 5.25, 0.71], [4.07, 9.13, 1.85], [10.22, 2.25, 2.54], [5.7, 6.26, 10.42], [10.89, 5.84, 5.48], [2.71, 6.63, 0.09], [2.59, 0.63, 8.75]], "W": [[6.9, 1.02, 6.9], [8.68, 8.86, 7.73], [0.39, 9.18, 10.43], [3.07, 3.17, 6.29], [5.1, 4.68, 4.78]], "Zn": [[2.61, 7.02, 4.19], [2.18, 4.38, 2.85], [8.79, 0.54, 4.58], [0.16, 6.55, 2.16], [7.45, 0.42, 1.88], [7.96, 5.84, 5.24], [3.31, 3.54, 9.81]]}}, "density": {"method": "The volume that VASP's r²SCAN+rVV10 gave after the learned potential's quench.", "known_error": "It was 4% from the measured density (root mean square) in 45 oxide glasses and dense films.", "g_per_cm3": 6.46}, "thermal_conductivity": {"method": "Calculated by the harmonic theory of Allen and Feldman, in r²SCAN+rVV10 without spin, by our plane-wave PAW DFT code. That relaxed the cell's atoms again at its volume, to 0.003 eV/Å, and found its force constants by perturbation theory, at 500 eV and Γ. They were interpolated to 4×4×4 wavevectors, with the long-ranged forces of the Born charges. A mode's diffusivity sums its couplings to the others by the heat flux, and we gave that sum's delta function a Gaussian's standard deviation of 1.1 meV, which is four spacings of the lower half of the modes. The modes have Bose–Einstein statistics, and the structure is frozen at every temperature. Anharmonicity, the long free paths of sound waves, any electrons' heat and a film's interfaces are left out.", "known_error": "It usually reads low, and it failed its check on films. For about 55 bulk oxide glasses at room temperature, it gave a median 0.8 of the measured value, and 0.65 to 1.1 for eight in ten. About a quarter of those were measured as diffusivities, which we multiplied by our own heat capacities. For 19 oxide and nitride films the median was 0.8 too, but that range was 0.5 to 1.6, and it predicted the changes between one laboratory's films no better than assuming none. In–Zn and In–Ga–Zn oxides read 0.45 to 0.75, and no oxide of Hf or Zr could be checked. Other temperatures are nearly unchecked, and the cold values can be much lower still, as Si₃N₄'s was at 100 K.", "at_300_k_w_per_m_k": 0.677, "along_x_y_and_z_at_300_k_w_per_m_k": [0.674, 0.703, 0.653], "by_temperature_w_per_m_k": {"100 K": 0.374, "150 K": 0.494, "200 K": 0.577, "250 K": 0.635, "300 K": 0.677, "400 K": 0.729, "500 K": 0.758, "600 K": 0.775}}, "dielectric_response": {"method": "Perturbation theory in r²SCAN+rVV10 by our DFT code, on a shifted 2×2×2 mesh, with the ions' part from the harmonic modes at Γ. One soft mode can dominate that part in a cell.", "known_error": "These weren't themselves checked against measurements. In 356 oxide cells both constants were a median 2% above those of a method in VASP, whose static constant erred by about 25% against measured oxides. That one was 1.6 to 1.8 times too high for five of nine films with much La or Zr, and only 0.4 to 0.6 of the four highest measured constants, those of Nb₂O₅, SrTa₂O₆, LaLuO₃ and a bismuth borate.", "electronic_dielectric_constant": 4.23, "static_dielectric_constant": 16.9, "mean_born_charges_e": {"O": -2.08, "Sn": 4.16, "W": 5.93, "Zn": 2.28}}, "run_times": ["r²SCAN+rVV10 relaxation, perturbation theory with a field and Allen–Feldman sums in our DFT code (100 atoms): 591 s on 16 vCPUs (AMD EPYC)."]}